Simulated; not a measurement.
{"formula": "BaSn2IF5", "space_group": "Pmma", "property": "Bader charges", "method": {"name": "r²SCAN, with Bader's analysis of the density", "program": "our DFT code", "known_error": "In our tests on over 100 crystals, our DFT code's and VASP's mean charges of an element differed by 0.01 e in the median, and by about 0.3 e at most, in perchlorates, where our DFT code's match a calculation with all the electrons."}, "notes": ["A Bader charge is not an oxidation state: in a salt it's usually smaller, and in an alloy it also counts how the atoms share the space.", "Our own script averages the atoms' charges, and gives any maximum of the density on a bond between two like atoms of a non-metal or metalloid to those atoms.", "The values leave out spin–orbit coupling.", "The remaining notes are on the crystal's structure and ground state.", "The gap of a halide in r²SCAN is typically 25 to 35% too narrow, by our tests.", "With spin–orbit coupling a gap in r²SCAN is usually too narrow, so it needn't be nearer the real one than the gap without."], "values": {"mean_charges_e": {"Ba": 1.73, "Sn": 1.51, "I": -0.67, "F": -0.81}, "mean_basin_volumes_Å3": {"Ba": 23.2, "Sn": 22.6, "I": 45.9, "F": 14.1}}, "structure": {"cell": {"a": 9.259, "b": 4.251, "c": 9.384}, "sites": [["Ba", "2e", 0.25, 0, 0.0307], ["Sn", "4j", 0.0386, 0.5, 0.7084], ["I", "2e", 0.25, 0, 0.4233], ["F", "2f", 0.25, 0.5, 0.8372], ["F", "4i", 0.0597, 0, 0.8096], ["F", "4j", 0.0975, 0.5, 0.1159]], "relaxed_in": "r²SCAN", "starting_structure": "a calculated one from the Open Quantum Materials Database"}, "ground_state": {"method": "r²SCAN", "program": "our DFT code", "energy_above_hull_meV_per_atom": 0, "magnetic_order": "none"}, "run_times": {"this_property": ["Our DFT code, r²SCAN single point with Bader charges (18 atoms, 108 k-points): 31 s on 4 vCPUs (AMD EPYC)."]}}